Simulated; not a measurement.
{"formula": "Ta2W", "space_group": "I4/mmm", "property": "surface energy and work function", "of": {"face": "(1 1 0)", "termination": "Ta2W, with Ta2W at 2.29 Å beneath it as cut"}, "method": {"name": "r²SCAN on a slab", "program": "dft", "known_error": "In our r²SCAN tests, work functions were 0.2 eV too low on average and up to 0.7 (37 faces of 16 crystals), and five elements' mean surface energies within 21% of measurement; compounds' are untested."}, "notes": ["The surface stress is rough: in our test on one face of a metal, it went from 0.8 to 1.9 N/m with the mesh and the thickness.", "The cut breaks 26.6 Ta–Ta (2.89 to 3.24 Å), 17.7 Ta–W (2.78 Å) and 8.9 W–W (3.24 Å) bonds per nm², for the two new faces together.", "The slab is bare and stoichiometric. A learned potential (PET-OMat) chose its cut and starting positions, from which r²SCAN relaxed it. A reconstruction may have been missed, and no other thickness was tried.", "The values leave out spin–orbit coupling."], "structure": {"cell": {"a": 3.243, "c": 9.828}, "sites": [["Ta", "4e", 0, 0, 0.3396], ["W", "2a", 0, 0, 0]], "relaxed_in": "r²SCAN", "starting_structure": "a calculated one from the Alexandria database", "slab": {"atoms": 21, "thickness_A": 16.1, "surface_cell": {"a": 4.59, "b": 5.42, "gamma": 115.0}}}, "values": {"surface_energy_J_per_m2": 2.85, "work_function_eV": 4.82, "tensile_surface_stress_averaged_over_directions_N_per_m": 3.4, "outer_atoms_move_out_from_slab_middle_A": {"Ta": -0.08, "W": -0.08}}, "ground_state": {"method": "r²SCAN", "program": "dft", "energy_above_hull_meV_per_atom": 0, "magnetic_order": "none"}, "run_times": {"this_property": ["The learned potential PET-OMat, first guess at the structure, which DFT may not use (3 atoms): 9 s on 4 vCPUs (AMD EPYC).", "The learned potential PET-OMat, screening and relaxations of candidate slabs, 3 runs (at most 112 atoms): from 15 s (1 face) to 84 s (12 faces) on 16 vCPUs, summing to 2.0 min.", "r²SCAN relaxation in a fixed cell, 3 runs (cell with vacuum): from 8 s (9 atoms, 144 k-points, 4 steps) to 30 s (15 atoms, 84 k-points, 6 steps) on 16 vCPUs, summing to 63 s.", "r²SCAN single point, 2 runs (cell with vacuum): 29 s (21 atoms, 144 k-points) and 30 s (15 atoms, 170 k-points) on 16 vCPUs (AMD EPYC).", "r²SCAN single point, 4 runs: from 13 s (9 atoms, 289 k-points, cell with vacuum) to 29 s (3 atoms, 3,740 k-points) on 4 vCPUs (AMD EPYC), summing to 79 s.", "Together these used 70 vCPU-minutes.", "These runs were for 3 cuts of its faces together."]}}